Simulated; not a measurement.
{"formula": "Cu2O", "space_group": "Pn-3m", "property": "thermal expansion", "method": {"name": "the quasi-harmonic approximation to first order (Grüneisen's relation), by finite displacements in r²SCAN", "program": "The DFT code for the forces and stresses, with our own scripts for the phonons and their sums", "known_error": "In our test of r²SCAN on 31 insulators without moments, mostly simple and all bonded in three dimensions, the mean coefficient near 300 K was typically 9% from the measured one, and nine in ten were within 20%."}, "notes": ["The phonons are frozen waves at 6 special wavevectors, in supercells of up to 36 atoms, with the crystal pulled and pushed by up to 0.8%.", "The modes and the stiffness are kept as at 0 K, so above 300 K a real crystal's coefficient usually rises further than these do.", "The full quasi-harmonic approximation, which lets the crystal soften as it swells, tends to overshoot in insulators. Here it takes each frequency as a straight line in the strain, which raised its value by 1 to 8% in our test on seven cubic crystals.", "In our test, a finer set of wavevectors typically moved the Grüneisen parameter of a group of modes by under 0.1, but by up to 0.4, and its mean frequency by up to 6%.", "Left out are defects, melting and other changes of phase, and any anharmonicity beyond the modes' shift with strain.", "A mean coefficient is over the directions, and at one temperature unless a range is named. The bulk moduli are Reuss's bound. Those at 0 and 300 K are the static lattice's at those temperatures' volumes, so they have only the softening that comes from swelling. The modes are grouped by frequency, and their Grüneisen parameters are weighted by heat capacity. Those, the thermal pressures and any compliances are at the volume of 0 K with zero-point motion, and the mean coefficient is the thermal pressure over three times the modulus there.", "The remaining notes are on the crystal's structure and ground state.", "r²SCAN binds monovalent Cu in oxides too weakly against divalent Cu and the metal, by about 0.1 eV for each Cu atom in our test against measurement. So it makes Cu₂O unstable against CuO and Cu, though the real one is stable.", "r²SCAN puts Cu's and Ag's filled d levels too high, so such a compound's gap is typically 0.8 to 1.5 eV too narrow, and can close."], "structure": {"origin_choice": 2, "cell": {"a": 4.246}, "sites": [["Cu", "4b", 0, 0, 0], ["O", "2a", 0.25, 0.25, 0.25]], "relaxed_in": "r²SCAN", "starting_structure": "a measured one from the Crystallography Open Database"}, "values": {"mean_linear_expansion_at_300_K_1e-6_per_K": -0.7, "mean_linear_expansion_by_temperature_1e-6_per_K": {"100 K": -3.3, "200 K": -2.0, "300 K": -0.7, "400 K": 0.1, "500 K": 0.6, "700 K": 1.0, "1000 K": 1.3, "1300 K": 1.4}, "mean_linear_expansion_from_300_to_1000_K_1e-6_per_K": 0.8, "fully_quasi_harmonic_expansion_at_300_K_1e-6_per_K": -0.7, "mean_gruneisen_parameter_at_300_K": -0.1, "mean_frequency_by_third_of_the_modes_cm-1": {"lowest": 69, "middle": 151, "highest": 590}, "gruneisen_parameter_by_third_of_the_modes": {"lowest": -1.0, "middle": -0.1, "highest": 1.6}, "part_of_mean_expansion_by_third_of_the_modes_1e-6_per_K": {"lowest": -2.9, "middle": -0.3, "highest": 2.5}, "thermal_pressure_at_300_K_MPa_per_K": -0.25, "zero_point_swelling_percent_of_volume": 0.6, "volume_at_300_K_Å3_per_atom": 12.81, "density_at_300_K_g_per_cm3": 6.18, "static_bulk_modulus_GPa": 127, "bulk_modulus_at_0_K_GPa": 124, "bulk_modulus_at_300_K_GPa": 125, "heat_capacity_at_constant_pressure_at_300_K_J_per_K_mol_atoms": 20.6, "specific_heat_at_300_K_J_per_g_K": 0.431}, "measured": ["The measured bulk modulus is 112 GPa (quoted by Gupta et al., arXiv:1311.4701, 2013).", "The measured heat capacity is 21.2 J/(K·mol of atoms), at 298 K (quoted by the CRC Handbook of Chemistry and Physics, 2000).", "The measured linear thermal expansion is 0.23 × 10⁻⁶/K, at 283 K (quoted by Farhad, Data in Brief, 2020).", "Measured: Grüneisen parameter 0.223 (cubic, 293 K, from measured expansion, bulk modulus and heat capacity).", "Measured: Grüneisen parameter 0.235 (cubic, from measured expansion, bulk modulus and heat capacity).", "Measured: bulk modulus 110 GPa (cuprite, low-temperature limit).", "Measured: bulk modulus 105 GPa.", "Measured: bulk modulus 111.96 GPa (298 K, adiabatic).", "Measured: density 6 g/cm³ (cubic).", "Measured: density 6 g/cm³ (cubic, 298 K).", "Measured: heat capacity 66.6 J/(mol K) (273 to 373 K, mean over 0-100 C).", "Measured: heat capacity 63.64 J/(mol K).", "Measured: heat capacity 63.64 J/(mol K) (cuprite, 298 K).", "Measured: linear thermal expansion coefficient 0.93 10⁻⁶/K (cuprite, 313 K).", "Measured: volume 12.97 Å³/atom (diffraction).", "Measured: volume 12.96 Å³/atom (diffraction)."], "ground_state": {"method": "r²SCAN", "program": "dft", "energy_above_hull_meV_per_atom": 27, "magnetic_order": "none"}, "notes_on_the_results": {"notes": ["The wavevectors were chosen by the learned potential PET-MAD, which gives 0.7 × 10⁻⁶/K for the mean coefficient, on a structure that the potential relaxed and DFT didn't. To judge by it, this set may miss the mean coefficient by 0.2 × 10⁻⁶/K. In our tests such a set typically missed a denser one's mean coefficient by 1%, and one time in ten by 4%.", "Modes with a negative Grüneisen parameter, which stiffen as the crystal swells, take 4.9 × 10⁻⁶/K from the mean coefficient, which is more than the rest adds. They lie at 67 cm⁻¹ on average, with 90% of their kinetic energy on Cu.", "In DFT the crystal passes our test of stability at the wavevectors that give these numbers, near the volume that zero-point motion gives it. It is stable throughout the zone in the learned potential PET-MAD, on a structure that the potential relaxed and DFT didn't. But in the learned potentials PET-OMAD and PET-OMat, which relax the structure in place of DFT, the crystal has imaginary modes of 20i and 21i cm⁻¹ at rest or under a slight strain. None of the distortions that DFT tried, frozen in with nothing relaxed, lowers its energy noticeably. If it has a very soft mode after all, so few wavevectors miss what that adds.", "A separate calculation of its harmonic spectrum, by frozen waves, found no imaginary mode at its own wavevectors."]}, "run_times": {"this_property": ["The learned potential PET-OMAD, relaxation, and quasi-harmonic phonons in supercells (6-atom unit cell): 46 s on 4 vCPUs (AMD EPYC).", "The learned potential PET-MAD, relaxation, and quasi-harmonic phonons in supercells (6-atom unit cell): 52 s on 4 vCPUs (AMD EPYC).", "The learned potential PET-OMat, relaxation, and quasi-harmonic phonons in supercells (6-atom unit cell): 42 s on 4 vCPUs (AMD EPYC).", "The learned potential PET-MAD, search for soft phonons and shears in small supercells, with nothing relaxed (6-atom unit cell, 13 irreducible q-points): 45 s on 4 vCPUs (AMD EPYC).", "The learned potential PET-OMat, search for soft phonons and shears in small supercells, with nothing relaxed (6-atom unit cell, 13 irreducible q-points): 35 s on 4 vCPUs (AMD EPYC).", "r²SCAN single point, 15 runs: from 2 s (6 atoms, 686 k-points) to 24 s (18 atoms, 144 k-points) on 4 vCPUs (AMD EPYC), summing to 1.8 min.", "r²SCAN single point, 47 runs: from 15 s (18 atoms, 144 k-points) to 4.8 min (36 atoms, 120 k-points) on 16 vCPUs, summing to 1.7 h.", "Together these used 28 vCPU-hours."]}}